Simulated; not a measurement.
{"formula": "VIr", "space_group": "Cmmm", "property": "relaxed structure and ground state", "method": {"name": "PBE", "program": "dft", "in_general": "The crystal is relaxed with density functional theory in a plane-wave PAW code, using PBE, a GGA functional, with spin. DFT starts from a learned potential's guess (PET-MAD or PET-OMat) where that lies near the starting structure, and from the starting structure too where the guess goes far. A few collinear magnetic orders are tried wherever a moment survives, and the relaxation keeps the starting symmetry unless such an order lowers it. All this is at 0 K, for perfectly ordered crystals, without zero-point energy, spin–orbit coupling, a Hubbard U or long-range dispersion forces."}, "structure": {"cell": {"a": 5.819, "b": 6.751, "c": 2.813}, "sites": [["V", "4g", 0.2038, 0, 0], ["Ir", "4j", 0, 0.2841, 0.5]], "relaxed_in": "PBE", "starting_structure": "a measured one from the Crystallography Open Database", "before_relaxation": {"space_group": "Cmmm", "cell": {"a": 5.791, "b": 6.756, "c": 2.796}, "sites": [["V", "4g", 0.22, 0, 0], ["Ir", "4j", 0, 0.28, 0.5]]}}, "values": {"volume_Å3_per_atom": 13.81, "density_g_per_cm3": 14.61, "formation_energy_eV_per_atom": -0.529, "band_gap_eV": 0.0, "magnetic_order": "none"}, "measured": ["Measured at an unlisted temperature: a = 5.791 Å, b = 6.756 Å and c = 2.796 Å (Giessen and Grant, Acta Crystallographica 18, 1080, 1965; COD 2310206). The relaxed volume is 1.0% larger. In the measured cell, the relaxed fractional coordinates put every atom within 0.10 Å of its measured place."], "notes_on_the_results": {"notes": ["Relaxed VIr: space group Cmmm, 4 atoms in the primitive cell, 13.81 Å³ per atom, 14.61 g/cm³", "Neighbours: V has 3 V (1 at 2.37 and 2 at 2.81 Å) and 8 Ir at 2.66 Å. Ir has 8 V at 2.66 Å and 5 Ir (2 at 2.81, 1 at 2.91 and 2 at 2.95 Å).", "Formation energy: −0.529 eV per atom, from bcc V (space group Im-3m) and fcc Ir (space group Fm-3m).", "Magnetism: no moments. No lower state came from starting with parallel or opposed spins.", "Band gap (PBE): none, so it is a metal. The density of states at the Fermi level, averaged over about 0.1 eV, is 0.65 per eV per atom."]}, "run_times": {"this_calculation": ["PBE single point, 11 runs: from 3 s (4 atoms, 576 k-points, light settings) to 19 s (8 atoms, 288 k-points, spin-polarised, light settings) on 4 vCPUs (AMD EPYC), summing to 77 s.", "PBE relaxation (4 atoms, 686 k-points, 7 steps): 15 s on 4 vCPUs (AMD EPYC).", "PBE relaxation (4 atoms, 3,888 k-points, 6 steps): 9 s on 16 vCPUs (AMD EPYC).", "PBE single point with band energies (4 atoms, 784 k-points, bands at 598 k-points): 14 s on 4 vCPUs (AMD EPYC).", "Together these used 9.5 vCPU-minutes."]}}